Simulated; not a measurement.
{"formula": "CaCu2S2", "space_group": "Pnma", "property": "band gap", "method": {"name": "HSE06, without phonons or spin–orbit coupling, but for the values that name the coupling", "program": "dft", "known_error": "In our tests on 80 compounds of Cu or Ag, HSE06 missed the measured gap by 0.35 eV on average, and was usually too narrow."}, "caution": "The crystal's structure or ground state is in some doubt; see the notes after the results.", "values": {"band_gap_eV": 1.96, "gap_type": "direct", "valence_top_at": "Γ", "conduction_bottom_at": "Γ", "least_direct_gap_eV": 1.96, "band_gap_with_spin_orbit_eV": 1.95}, "structure": {"cell": {"a": 9.216, "b": 3.796, "c": 9.694}, "sites": [["Ca", "4c", 0.2432, 0.25, 0.1889], ["Cu", "4c", 0.4302, 0.25, 0.4482], ["Cu", "4c", 0.4441, 0.25, 0.9131], ["S", "4c", 0.0166, 0.25, 0.8149], ["S", "4c", 0.1812, 0.25, 0.4772]], "relaxed_in": "r²SCAN", "starting_structure": "a guess, made by putting other elements into another crystal's structure, and relaxing or resizing it with learned potentials"}, "ground_state": {"method": "r²SCAN", "program": "dft", "energy_above_hull_meV_per_atom": 56, "band_gap_eV": 1.21, "magnetic_order": "none"}, "notes_on_the_results": {"notes": ["The gap with spin–orbit coupling is HSE06's, less the 0.01 eV that the coupling takes from the gap in r²SCAN on this structure.", "The remaining notes are on the crystal's structure and ground state.", "Another structure of this formula, a measured one (COD 4001658) in space group P-3m1, lies 39 meV per atom below the crystal."]}, "run_times": {"this_property": ["HSE06 single point with band energies (20 atoms, 63 k-points, bands at 3 k-points): 47 s on 16 vCPUs (AMD EPYC).", "r²SCAN+SOC single point with band energies (20 atoms, 36 k-points, with a search for the band edges over many further k-points): 19 s on 16 vCPUs (AMD EPYC).", "Together these used 18 vCPU-minutes.", "Of these, the runs added for a study of the band edges with spin–orbit coupling (methods run: r²SCAN+SOC) used 5.1 vCPU-minutes.", "A calculation may also rest on runs that weren't added for it."]}}